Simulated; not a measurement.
{"formula": "Sr6BiSb2P", "space_group": "P2_1/c", "property": "effective masses", "method": {"name": "r²SCAN+rVV10 without spin–orbit coupling or phonons, as the bare bands' conductivity masses, averaged over each edge's carriers at 300 K", "program": "The DFT code and BoltzTraP2 26.3.1", "known_error": "Without spin–orbit coupling, masses in compounds of Tl, Pb, Bi, Po or At can be far off, and in our tests on two lead chalcogenides were about four times the measured ones or more."}, "notes": ["A carrier's mass is the harmonic mean over directions.", "The distance to the next band is the least at one k-point, among the states within 0.1 eV of the edge.", "Spin–orbit coupling on its heavy atoms can change the masses markedly.", "Coordinates of k are in the reciprocal axes of the conventional cell.", "The remaining notes are on the crystal's structure and ground state.", "Without spin–orbit coupling, the gap in r²SCAN+rVV10 of a compound of Pb, Bi or Po can be far wider than the real one, as it is in PbTe and Bi₂Te₃.", "With spin–orbit coupling a gap in r²SCAN+rVV10 is usually too narrow, so it needn't be nearer the real one than the gap without."], "caution": "Some of these results are doubtful; see the notes after them.", "structure": {"cell": {"a": 8.002, "b": 8.583, "c": 13.835, "beta": 124.78}, "sites": [["Sr", "4e", 0.1321, 0.178, 0.4358], ["Sr", "4e", 0.25, 0.7016, 0.4243], ["Sr", "4e", 0.4055, 0.0726, 0.2612], ["Bi", "2a", 0, 0, 0], ["Sb", "4e", 0.2207, 0.0779, 0.7463], ["P", "2d", 0.5, 0, 0.5]], "relaxed_in": "r²SCAN+rVV10", "starting_structure": "a calculated one from the Alexandria database"}, "values": {"electron_mass_mₑ": 0.21, "electron_masses_by_direction_mₑ": {"at 2° from [10−1]": 0.2, "along b": 0.21, "at 22° from the normal to the bc plane": 0.23}, "electron_density_of_states_mass_mₑ": 0.2, "effective_density_of_conduction_states_at_300_K_per_cm3": 2.2e+18, "conduction_bottom_at": "Γ", "distance_to_the_next_conduction_band_eV": 0.24, "hole_mass_mₑ": 2.1, "hole_masses_by_direction_mₑ": {"at 2° from c": 1.2, "along b": 3.0, "at 2° from the normal to the bc plane": 4.1}, "hole_density_of_states_mass_mₑ": 2.6, "effective_density_of_valence_states_at_300_K_per_cm3": 1e+20, "valence_top_at": "Γ", "distance_to_the_next_valence_band_eV": 0.0}, "ground_state": {"method": "r²SCAN+rVV10", "program": "dft", "energy_above_hull_meV_per_atom": 70, "magnetic_order": "none"}, "notes_on_the_results": {"notes": ["With spin–orbit coupling the valence top is at the zone-boundary point k = (0.5, 0.5, −0.5), so the holes' masses may differ from these."]}, "run_times": {"this_property": ["r²SCAN+rVV10 single point with band energies, 6 runs (20 atoms, 12 k-points): from 13 s (bands at 25 k-points) to 59 s (bands at 320 k-points) on 16 vCPUs (AMD EPYC), summing to 3.9 min.", "BoltzTraP2, band interpolation and Boltzmann transport (20 atoms, 8 bands, 576 irreducible k-points): 11 s on 4 vCPUs (AMD EPYC).", "Together these used 63 vCPU-minutes."]}}